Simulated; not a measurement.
{"formula": "PdIn2Sn2", "space_group": "I4_1/amd", "property": "orbital make-up of the electronic states", "method": {"name": "r²SCAN, with Löwdin's projections of the states", "program": "our DFT code", "known_error": "In our tests on 61 crystals, our DFT code and VASP agreed within 0.05 eV on a centre and 1 point on a share nine times in ten, but another choice of orbitals often changes a share by 10 to 60% of itself, and typically moves a centre by 0.1 eV, or by 0.3 for an early metal's d and 0.7 for a metal's p."}, "notes": ["Our DFT code projects the states on free atoms' orbitals, made orthogonal by Löwdin's method, and our own script averages over energy, so counts and shares are approximate.", "A shell's centre is the mean energy of the middle 80% of its filled states, over all its element's atoms, and its marks are the means around their 10% and 90% points. Its count includes its share of the bonds, so a formally empty shell has one too.", "Energies are from the Fermi level, and states are counted down to −12 eV, or −17 for In 5s, In 5p, Sn 5s and Sn 5p. A shell may have gaps between its marks, so its centre is a mean and needn't be a level. Weight in a distant band can pull a mark far out, and the centre too.", "Densities of states are of both spins, and are converged to about 5%, except beside narrow peaks and in dips. Those at the Fermi level are averaged over about 0.1 eV, so beside a steep edge they take in its tail.", "The rest of the states lies in shells that aren't named, such as most elements' outer s, or in no orbital, as between the atoms. Most metals' empty p shells aren't projected on, so their neighbours' counts and shares take in part of that weight.", "These states are calculated without spin–orbit coupling, which would split In 5p and Sn 5p.", "The remaining notes are on the crystal's structure and ground state.", "r²SCAN puts grey tin, the reference for Sn, about 0.1 eV per atom too far below white tin, the metal (against the real difference in Mehl et al., arXiv:2010.07168). So a metal's formation energy can be about 0.1 eV too high for each Sn atom, as our fit to measured intermetallics also finds, with a wide scatter. That changes its energy above the hull only where elemental Sn is a competing phase."], "structure": {"origin_choice": 2, "cell": {"a": 4.69, "c": 22.388}, "sites": [["Pd", "4a", 0, 0.75, 0.125], ["In", "8e", 0, 0.25, 0.0608], ["Sn", "8e", 0, 0.25, 0.2035]], "relaxed_in": "r²SCAN", "starting_structure": "a calculated one from the Alexandria database"}, "values": {"filled_shells": {"Pd 4d": {"electrons_per_atom": 9.3, "centre_eV": -3.48, "lower_mark_eV": -4.9, "upper_mark_eV": -2.1}, "In 5s": {"electrons_per_atom": 1.4, "centre_eV": -4.8, "lower_mark_eV": -8.4, "upper_mark_eV": -0.8}, "In 5p": {"electrons_per_atom": 1.7, "centre_eV": -3.93, "lower_mark_eV": -9.0, "upper_mark_eV": -0.6}, "Sn 5s": {"electrons_per_atom": 1.5, "centre_eV": -6.92, "lower_mark_eV": -9.8, "upper_mark_eV": -1.6}, "Sn 5p": {"electrons_per_atom": 2.4, "centre_eV": -3.42, "lower_mark_eV": -7.4, "upper_mark_eV": -0.7}}, "states_at_the_fermi_level_per_eV_per_atom": 0.45, "mean_states_per_eV_per_atom_in_ranges_from_the_fermi_level": {"−1.5 to 0 eV": 0.43, "−0.3 to 0 eV": 0.38, "0 to 0.3 eV": 0.49, "0 to 1.5 eV": 0.45}, "shares_at_the_fermi_level_percent": {"Sn 5p": 33, "In 5p": 28, "In 5s": 14, "Sn 5s": 11, "Pd 4d": 10, "the rest": 5}, "states_at_the_fermi_level_per_eV_per_atom_of_its_element": {"Pd 4d": 0.22, "In 5s": 0.16, "In 5p": 0.31, "Sn 5s": 0.12, "Sn 5p": 0.37}}, "ground_state": {"method": "r²SCAN", "program": "our DFT code", "energy_above_hull_meV_per_atom": 166, "magnetic_order": "none"}, "notes_on_the_results": {"notes": ["Within 1.5 eV of the Fermi level the density of states, per eV and atom and averaged over about 0.1 eV, is highest (0.51) at +0.10 eV. Within 1.5 eV of the Fermi level it is lowest (0.36) at −0.10 eV."]}, "run_times": {"this_property": ["Our DFT code, r²SCAN single point with density of states (10 atoms, 8×8×8 k-mesh, 14×14×14 k-mesh for the density of states): 24 s on 16 vCPUs (AMD EPYC)."]}}